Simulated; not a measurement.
{"formula": "NaPaOS2", "space_group": "Cmcm", "property": "refractive index and optical absorption", "method": {"name": "r²SCAN by independent particles, moved to HSE06's gap, without excitons, local fields, phonons or spin–orbit coupling", "program": "dft", "known_error": "In our tests on 54 crystals with direct gaps over 1.2 eV, it missed the refractive index measured below the gap by 3% on average, while Abbe numbers were about a quarter too high, and absorption near the edge was often only half the measured."}, "notes": ["If p, d or f levels of Pa form a band edge, spin–orbit coupling mixes them, which can brighten a weak or forbidden transition, though not one that parity forbids, and can shrink the spread between polarisations. r²SCAN misplaces the f levels of Pa, so the transitions from or to them are unreliable.", "The onsets share the error of HSE06's gap. In our three tests on gaps that end in an empty f level, HSE06 without spin–orbit coupling lay 0 to 1.1 eV above the measured optical gap.", "Coordinates of k are in the reciprocal axes of the conventional cell.", "The remaining notes are on the crystal's structure and ground state.", "Few compounds of Pa have been made, so a missing competing phase is likelier than usual.", "The gap in r²SCAN is typically 20 to 30% too narrow, by our tests."], "caution": "Some of these results are doubtful; see the notes after them.", "values": {"refractive_index_at_long_wavelengths": 2.56, "electronic_permittivity": 6.63, "refractive_index_at_589_nm": 2.96, "refractive_index_at_589_nm_by_polarisation": {"along a": 2.98, "along b": 2.4, "along c": 3.5}, "birefringence_at_long_wavelengths": 0.641, "birefringence_at_589_nm": 1.103, "abbe_number": null, "onset_of_direct_absorption_at_1_per_μm_eV": 1.94, "onset_above_band_gap_eV": 0.01, "onset_of_direct_absorption_at_10_per_μm_eV": 2.37, "direct_absorption_at_589_nm_per_μm": 5.2, "efficiency_of_an_ideal_solar_cell_0.5_μm_thick_by_direct_absorption_percent": 23.7}, "structure": {"cell": {"a": 3.663, "b": 13.19, "c": 8.266}, "sites": [["Na", "4a", 0, 0, 0], ["Pa", "4c", 0, 0.2692, 0.25], ["O", "4c", 0, 0.8535, 0.25], ["S", "8f", 0, 0.3498, 0.5636]], "relaxed_in": "r²SCAN", "starting_structure": "a calculated one from the Alexandria database"}, "ground_state": {"method": "r²SCAN", "program": "dft", "energy_above_hull_meV_per_atom": 28, "magnetic_order": "none"}, "notes_on_the_results": {"notes": ["Every transition is moved up by 0.67 eV, which makes the least direct gap 1.94 eV, as in HSE06. That is also its band gap.", "The transition across r²SCAN's least direct gap, at the zone-boundary point k = (0, 1, 0), is weak: its Kane energy 2|p|²/m is 0.36 eV, as a mean over polarisations (0.00 along a, 0.00 along b and 1.1 along c). No transition at that point up to 3.0 eV higher has a mean Kane energy of 1 eV.", "Some polarisation reaches 1 per μm at 1.94 eV, and at 2.50 eV all of them do, a spread of 0.57 eV. By axis, it is first reached at 2.19 eV along a, 2.50 eV along b and 1.94 eV along c.", "Up to 9 eV, the mean ε₂, smoothed by 0.1 eV, has peaks of 6.8 at 3.4 eV, 7.1 at 7.1 eV and 7.3 at 8.2 eV.", "Light of 589 nm lies above the direct gap, so the index there is the real part of a complex one, which we haven't tested and which can change fast with the wavelength. The mean index rises by 0.0933 from 656 to 486 nm, for an Abbe number of 21.0, which doesn't count, since the crystal absorbs at or near those wavelengths.", "The mean indices, the absorption, its onsets and the efficiency are from n and k averaged over the three principal polarisations, whose permittivities are the eigenvalues of the complex tensor. The electronic permittivity is the mean of those eigenvalues in the static limit, and so needn't be the mean index squared. At 589 nm the three polarisations have indices of 2.40, 2.98 and 3.50, and coefficients 4πk/λ of under 0.01, 0.10 and 16 per μm. Where the polarisations differ much, a real film or powder can be far from their mean, depending on its grains' size and orientation.", "Sunlight (AM1.5G) offers 16.1 mA/cm² above the band gap of 1.94 eV, of which a film 500 nm thick on a mirror, with no reflection at its front, absorbs 15.7. With only the radiative loss of a perfect absorber with that gap, a film's efficiency would be 23.7%.", "Spin–orbit coupling, which is left out, narrows the least direct gap by 0.05 eV, and may move the onsets by as much."]}, "run_times": {"this_property": ["HSE06 single point with band energies (10 atoms, 80 k-points, bands at 2 k-points): 63 s on 16 vCPUs (Intel Xeon).", "r²SCAN single point with independent-particle optics (10 atoms, 96 k-points, 103 bands, k·p interpolation between the k-points): 29 s on 4 vCPUs (AMD EPYC).", "r²SCAN single point with independent-particle optics (10 atoms, 96 k-points, 1 k-point for the optics, 39 empty bands): 9 s on 4 vCPUs (AMD EPYC).", "Together these used 19 vCPU-minutes."]}}